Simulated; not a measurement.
{"formula": "MoFe2GaN", "space_group": "P4/mmm", "property": "magnetocrystalline anisotropy and orbital moments", "method": {"name": "r²SCAN with spin–orbit coupling, in the projected form, by second variation, summed by tetrahedra, without the spins' canting", "program": "dft", "known_error": "On 20 ferromagnetic metals in our tests, given their measured structures and orders, it had the measured easy direction for 16 and the anisotropy constant within a factor of two for 10, but another order can reverse its sign. r²SCAN has no unique form for spins that can tilt. On 60 random magnets with small cells, in the DFT code but with smearing, older PAW data and coarser k-meshes, the spin–orbit part in its multicollinear form, which we trust less, differed from the projected form's by a median of 21%, and had the other sign for 6."}, "notes": ["The anisotropy field is 2K/M, the magnetic hardness is √(K/μ₀M²), and the bound on the energy product is for a coercivity as large as that field.", "The anisotropy is for 0 K, and includes the dipolar energy. We haven't tested the orbital moments against measurements.", "The remaining notes are on the crystal's structure and ground state.", "r²SCAN can give a metal moments that are too large, or that the real one lacks, and can choose the wrong order."], "structure": {"cell": {"a": 3.809, "c": 4.089}, "sites": [["Mo", "1a", 0, 0, 0], ["Fe", "2e", 0, 0.5, 0.5], ["Ga", "1c", 0.5, 0.5, 0], ["N", "1b", 0, 0, 0.5]], "relaxed_in": "r²SCAN", "starting_structure": "a calculated one from the Alexandria database"}, "values": {"anisotropy_constant_MJ_per_m3": 1.62, "anisotropy_energy_meV_per_magnetic_atom": 0.3, "easy_axis": "c", "direction_is_clear_of_the_k_point_error": true, "anisotropy_field_T": 5.1, "magnetic_hardness_parameter": 1.8, "bound_on_the_energy_product_kJ_per_m3": 126, "spin_magnetisation_T": 0.8, "orbital_moments_μB": {"spins along c": {"Mo": -0.014, "Fe": 0.049, "Ga": 0.001, "N": -0.005}, "spins along a": {"Mo": -0.012, "Fe": 0.053, "Ga": -0.004, "N": 0.001}}}, "ground_state": {"method": "r²SCAN", "program": "dft", "energy_above_hull_meV_per_atom": 144, "magnetic_order": "ferromagnetic"}, "notes_on_the_results": {"notes": ["Spin–orbit coupling is added to the collinear state by second variation. In r²SCAN the spin moments within atomic spheres are Mo −0.20, Fe 2.15, Ga −0.07 μB.", "The easy axis is c. Spins at right angles to it, along a, cost 0.300 meV per magnetic atom more, so K = 1.62 MJ/m³, to within about 0.04 from the k-points and how they are summed.", "In meV per magnetic atom, the energy along a less that along c is made of +0.359 from spin–orbit coupling in second variation with smearing, −0.015 from removing the smearing and −0.044 from the dipolar fields between the atoms (without a sample's shape). Half the change in each element's spin–orbit energy is Mo +0.123, Fe +0.230, Ga +0.007, N −0.002. That splits what two elements cause together equally between them, and would add up to the first part if second order were exact.", "Orbital moments are means over a site's atoms, projected on orthogonalised (Löwdin) atomic orbitals, in second variation, and positive where parallel to the atom's spin.", "The dipolar part is summed over the spin density of the run without spin–orbit coupling. It leaves out each atom's field on itself, taking an atom to be all the points that lie nearest to it. With touching spheres as the atoms, it would be −0.038 meV per magnetic atom, in place of −0.044.", "In its projected form, r²SCAN sees the spin density only along the direction that is being tested, so a tilt of the spins away from that direction has no exchange field. Symmetry lets the spins cant when they lie along some of these directions. The projected form leaves out the energy of that canting, which can exceed the whole anisotropy, and reverse its sign.", "The finest k-mesh has 5,488 points. The directions' energies are summed on it by tetrahedra, which have no smearing but converge more slowly with the k-mesh. The density, the spin and orbital moments and the elements' shares have a Gaussian smearing of 0.1 eV. The PAW data and the cutoff, of 561 eV, are the defaults of the DFT code."]}, "run_times": {"this_property": ["r²SCAN single point (5 atoms, 686 k-points, spin-polarised): 14 s on 4 vCPUs (Intel Xeon).", "NumPy and SciPy, dipolar sum over the spin density: 3 s on 4 vCPUs (Intel Xeon).", "r²SCAN single point with force-theorem magnetic anisotropy, continued from the converged state (5 atoms, 686 k-points, 5,488-point k-mesh for the non-self-consistent bands, spin-polarised): 64 s on 4 vCPUs (Intel Xeon).", "Together these used 5.4 vCPU-minutes."]}}